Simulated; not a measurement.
{"formula": "Ba2BiTaO6", "space_group": "R-3", "property": "infrared spectrum", "method": {"name": "r²SCAN, from the harmonic vibrations at Γ and the Born charges", "program": "dft", "known_error": "In our tests of r²SCAN on 200 measured infrared and Raman lines of 41 crystals, half of the frequencies were within 1.6% and nine in ten within 7%, soft ones worst, but no intensity was compared with a measurement."}, "notes": ["By symmetry, the optical modes are 4Ag + 4Eg, seen in Raman spectra alone; and 5Au + 5Eu, seen in infrared spectra alone.", "Only a few kinds of bond are examined in naming a mode's motion, so it may also stretch others.", "The lines are at their harmonic, transverse frequencies. Stability away from Γ wasn't calculated. Intensities are areas, averaged over directions and for a mole of the formula as it's written. A relative one has the largest as 100, and is null where symmetry forbids the line. Brackets give the direction of the field that is absorbed. Only the main shares of the kinetic energy are given.", "The values leave out spin–orbit coupling.", "The remaining notes are on the crystal's structure and ground state.", "With spin–orbit coupling a gap in r²SCAN is usually too narrow, so it needn't be nearer the real one than the gap without."], "caution": "Some of these results are doubtful; see the notes after them.", "values": {"infrared_active_lines": 10, "strongest_line_cm-1": 93, "its_intensity_km_per_mol": 4399, "total_intensity_km_per_mol": 16138, "highest_polar_longitudinal_frequency_cm-1": 641, "lines": [{"frequency_cm-1": 23, "symmetry": "Eg", "relative_intensity": null, "raman_active": true, "kinetic_energy": "O 87%", "motion": "turns TaO₆ groups"}, {"frequency_cm-1": 71, "symmetry": "Au (∥ c)", "relative_intensity": 35, "raman_active": false, "kinetic_energy": "O 52%, Ba 39%"}, {"frequency_cm-1": 89, "symmetry": "Ag", "relative_intensity": null, "raman_active": true, "kinetic_energy": "Ba 99%"}, {"frequency_cm-1": 93, "symmetry": "Eu (⊥ c)", "relative_intensity": 100, "raman_active": false, "kinetic_energy": "O 52%, Bi 43%"}, {"frequency_cm-1": 107, "symmetry": "Eu (⊥ c)", "relative_intensity": 10, "raman_active": false, "kinetic_energy": "Ba 59%, O 15%, Bi 15%"}, {"frequency_cm-1": 111, "symmetry": "Au (∥ c)", "relative_intensity": 18, "raman_active": false, "kinetic_energy": "Bi 60%, Ba 24%, O 16%"}, {"frequency_cm-1": 116, "symmetry": "Eg", "relative_intensity": null, "raman_active": true, "kinetic_energy": "Ba 87%"}, {"frequency_cm-1": 180, "symmetry": "Eu (⊥ c)", "relative_intensity": 3, "raman_active": false, "kinetic_energy": "O 85%", "motion": "bends TaO₆ groups"}, {"frequency_cm-1": 182, "symmetry": "Ag", "relative_intensity": null, "raman_active": true, "kinetic_energy": "O 100%", "motion": "turns TaO₆ groups"}, {"frequency_cm-1": 218, "symmetry": "Au (∥ c)", "relative_intensity": 26, "raman_active": false, "kinetic_energy": "O 50%, Ta 41%", "motion": "bends TaO₆ groups"}, {"frequency_cm-1": 238, "symmetry": "Au (∥ c)", "relative_intensity": 2, "raman_active": false, "kinetic_energy": "O 71%, Ta 25%", "motion": "bends TaO₆ groups"}, {"frequency_cm-1": 239, "symmetry": "Eu (⊥ c)", "relative_intensity": 72, "raman_active": false, "kinetic_energy": "Ta 52%, O 36%", "motion": "bends TaO₆ groups"}, {"frequency_cm-1": 347, "symmetry": "Ag", "relative_intensity": null, "raman_active": true, "kinetic_energy": "O 99%", "motion": "bends TaO₆ groups"}, {"frequency_cm-1": 372, "symmetry": "Eg", "relative_intensity": null, "raman_active": true, "kinetic_energy": "O 100%", "motion": "bends TaO₆ groups"}, {"frequency_cm-1": 383, "symmetry": "Au (∥ c)", "relative_intensity": 39, "raman_active": false, "kinetic_energy": "O 99%", "motion": "stretches Ta–O antisymmetrically"}, {"frequency_cm-1": 400, "symmetry": "Eu (⊥ c)", "relative_intensity": 62, "raman_active": false, "kinetic_energy": "O 99%", "motion": "stretches Ta–O antisymmetrically"}, {"frequency_cm-1": 546, "symmetry": "Eg", "relative_intensity": null, "raman_active": true, "kinetic_energy": "O 100%", "motion": "stretches Ta–O antisymmetrically"}, {"frequency_cm-1": 776, "symmetry": "Ag", "relative_intensity": null, "raman_active": true, "kinetic_energy": "O 100%", "motion": "stretches Ta–O symmetrically"}]}, "structure": {"cell": {"a": 6.094, "c": 14.717}, "sites": [["Ba", "6c", 0, 0, 0.2511], ["Bi", "3a", 0, 0, 0], ["Ta", "3b", 0, 0, 0.5], ["O", "18f", 0.03, 0.4618, 0.2445]], "relaxed_in": "r²SCAN", "starting_structure": "a calculated one from the Materials Project"}, "ground_state": {"method": "r²SCAN", "program": "dft", "energy_above_hull_meV_per_atom": 10, "magnetic_order": "none"}, "notes_on_the_results": {"notes": ["The Born charges, as means over directions and each element's atoms, are 2.73 for Ba, 5.39 for Bi, 7.82 for Ta and −3.11 for O. A line's dipole needn't follow from the mean Born charges, since their principal values run from −5.74 to −1.70 for O.", "The lowest vibration at Γ, at 23 cm⁻¹, is too near zero to tell whether the crystal would distort.", "The remaining notes are on the crystal's structure and ground state.", "Without spin–orbit coupling, a wide gap in r²SCAN of an oxide of Bi is typically within about 10% of the measured edge of absorption."]}, "run_times": {"this_property": ["r²SCAN DFPT Γ-point phonons, permittivity and Born charges with their ground state (10 atoms, 98 k-points, further k-points of its own for the field's response): 22 s on 16 vCPUs (AMD EPYC)."]}}